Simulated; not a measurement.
{"formula": "Ca3Si3O8(OH)2", "space_group": "P-1", "property": "Seebeck coefficient against doping and temperature", "of": {"carriers": "holes"}, "method": {"name": "Boltzmann equation at a constant relaxation time, on r²SCAN's bands with spin–orbit coupling", "program": "The DFT code and BoltzTraP2 26.3.1", "known_error": "In our only tests with gaps over 1 eV in r²SCAN, on three oxides and TiCoSb, whose gaps reach 2.2 eV, it fell short of all 14 measured coefficients, typically by a third. Our checks add no k-points between the lines that a note describes, so a value can occasionally be off by several times what they show, above all where many bands cross near an edge, as in a supercell."}, "notes": ["Each mass is that of one parabolic band with as many holes and the same conductivity or Seebeck coefficient.", "The values without an axis are for grains of all orientations side by side. In so low a symmetry the axes are the conductivity's principal ones, which are found anew at each doping and temperature.", "While one sign of carrier conducts, the coefficient depends on how the relaxation time changes with energy, and not on its length. The second set of values has scattering in proportion to the density of states, which in doped crystals missed measurements by more, nearly always falling short, and sometimes had the wrong sign.", "The highest power factor is sought among the dopings of 10¹⁷ to 10²¹ per cm³ that give the coefficient the carriers' own sign, and leave the Fermi level within 0.5 eV of the gap.", "Doping only moves the Fermi level in the static crystal's bands, which is crude at 10²¹ per cm³. Phonon drag and polarons are left out, and whether the crystal can be so doped or so heated isn't calculated.", "The remaining notes are on the crystal's structure and ground state.", "The gap in r²SCAN is typically 20 to 30% too narrow, by our tests."], "caution": "Some of these results are doubtful; see the notes after them.", "values": {"net_doping_per_cm3": [1e+18, 1e+19, 1e+20, 1e+21], "seebeck_coefficient_microvolt_per_K": {"300 K": [682, 484, 285, 86], "600 K": [733, 535, 336, 138], "900 K": [777, 578, 380, 186]}, "seebeck_coefficient_with_scattering_by_density_of_states_microvolt_per_K": {"300 K": [658, 460, 262, 62], "600 K": [712, 514, 315, 116], "900 K": [755, 556, 358, 164]}, "seebeck_coefficient_by_axis_microvolt_per_K": {"best conducting": {"300 K": [674, 475, 278, 95], "600 K": [740, 542, 343, 144], "900 K": [786, 588, 390, 198]}, "second": {"300 K": [694, 496, 296, 76], "600 K": [723, 525, 326, 124], "900 K": [757, 558, 360, 159]}, "third": {"300 K": [667, 469, 270, 77], "600 K": [752, 553, 356, 174], "900 K": [826, 627, 430, 241]}}, "conductivity_over_relaxation_time_1e18_per_ohm_m_s": {"300 K": [0.0042, 0.042, 0.41, 3.2], "600 K": [0.0025, 0.025, 0.25, 2.0], "900 K": [0.0018, 0.018, 0.18, 1.5]}, "conductivity_over_relaxation_time_by_axis_1e18_per_ohm_m_s": {"best conducting": {"300 K": [0.0064, 0.064, 0.62, 4.8], "600 K": [0.0039, 0.039, 0.38, 3.2], "900 K": [0.0029, 0.029, 0.28, 2.5]}, "second": {"300 K": [0.0054, 0.054, 0.54, 4.2], "600 K": [0.0033, 0.033, 0.32, 2.5], "900 K": [0.0022, 0.022, 0.21, 1.8]}, "third": {"300 K": [0.00074, 0.0074, 0.071, 0.47], "600 K": [0.00044, 0.0044, 0.043, 0.35], "900 K": [0.00037, 0.0037, 0.037, 0.34]}}, "fermi_level_below_the_valence_band_top_eV": {"300 K": [-0.16, -0.1, -0.04, 0.05], "600 K": [-0.36, -0.24, -0.12, 0.01], "900 K": [-0.58, -0.41, -0.23, -0.03]}, "conductivity_mass_in_electron_masses": {"300 K": [6.7, 6.7, 6.9, 8.9], "600 K": [11, 11, 11, 14], "900 K": [16, 16, 16, 18]}, "seebeck_mass_in_electron_masses": {"300 K": [4.3, 4.3, 4.2, 3.0], "600 K": [3.2, 3.2, 3.2, 2.7], "900 K": [3.0, 3.0, 3.0, 2.8]}, "highest_power_factor_over_relaxation_time_1e10_W_per_m_K2_s": {"300 K": 4.2, "600 K": 4.4, "900 K": 5.4}, "doping_at_that_power_factor_per_cm3": {"300 K": 3e+20, "600 K": 5e+20, "900 K": 1e+21}, "seebeck_coefficient_at_that_power_factor_microvolt_per_K": {"300 K": 186, "600 K": 197, "900 K": 189}, "gap_of_these_bands_eV": 5.53}, "structure": {"cell": {"a": 6.805, "b": 6.953, "c": 9.473, "alpha": 95.74, "beta": 108.68, "gamma": 95}, "sites": [["Ca", "2i", 0.1825, 0.2792, 0.3446], ["Ca", "2i", 0.2427, 0.096, 0.6801], ["Ca", "2i", 0.2676, 0.847, 0.0082], ["H", "2i", 0.0211, 0.4006, 0.6538], ["H", "2i", 0.0862, 0.4694, 0.8796], ["Si", "2i", 0.2705, 0.8023, 0.3759], ["Si", "2i", 0.2762, 0.304, 0.0489], ["Si", "2i", 0.3289, 0.6239, 0.661], ["O", "2i", 0.089, 0.1919, 0.0884], ["O", "2i", 0.0899, 0.6079, 0.2947], ["O", "2i", 0.1477, 0.9748, 0.4193], ["O", "2i", 0.1972, 0.7697, 0.7254], ["O", "2i", 0.2061, 0.4079, 0.5926], ["O", "2i", 0.2118, 0.5008, 0.9693], ["O", "2i", 0.3661, 0.1594, 0.9481], ["O", "2i", 0.4015, 0.8559, 0.2706], ["O", "2i", 0.4136, 0.7212, 0.5323], ["O", "2i", 0.4466, 0.3949, 0.2136]], "relaxed_in": "r²SCAN", "starting_structure": "a measured one from the Crystallography Open Database"}, "ground_state": {"method": "r²SCAN", "program": "dft", "energy_above_hull_meV_per_atom": 0, "magnetic_order": "none"}, "notes_on_the_results": {"notes": ["The holes are so heavy that they may hop rather than move in bands, which the calculation assumes.", "The bands have a gap of 5.53 eV, against a gap of 5.53 eV without spin–orbit coupling.", "Within 0.3 eV of their top, the valence bands have maxima at the zone-boundary point k = (0, 0.5, 0) (one valley), at the zone-boundary point k = (−0.5, 0.5, 0.5) (one valley, 0.19 eV lower) and at the zone-boundary point k = (0.5, 0, 0) (one valley, 0.28 eV lower). Here k is in the reciprocal axes of the conventional cell. Valleys with a barrier of under 15 meV between them count as one. Where two bands cross, the interpolation can make the crossing look like a valley.", "The sums count the calculated bands' states within 1.2 eV of the band edges, with BoltzTraP2's limit on the Fermi function's argument (fd._FD_XMAX) set to 60. For the second set, our script finds the mean squared velocity at each energy in bins of 0.005 meV, on up to eight randomly shifted k-meshes.", "BoltzTraP2 interpolated the bands from 1,188 k-points that symmetry leaves distinct, and misses further points near the edges by about 1 meV. The crystal's lattice planes lie up to 8.9 Å apart, so each k-point near a band edge was put on a line of 16 across the zone, at right angles to those planes. As a check, the sums were repeated with lines of half as many, and with a Fourier series that is smoother from one line to the next, each time with other random shifts. That changes the given tables of Seebeck coefficients and conductivities by 3% or less, with a coefficient's size taken as at least 86 μV/K and at most 500."]}, "run_times": {"this_property": ["r²SCAN+SOC single point with band energies, 3 runs (36 atoms, 24 k-points): from 43 s (bands at 53 k-points) to 86 s (bands at 111 k-points) on 16 vCPUs (AMD EPYC), summing to 3.0 min.", "r²SCAN+SOC single point with band energies, 6 runs (36 atoms, 24 k-points): from 5.0 min (bands at 169 k-points) to 12 min (bands at 170 k-points) on 16 vCPUs (Intel Xeon), summing to 51 min.", "BoltzTraP2, band interpolation and Boltzmann transport, 3 runs (36 atoms, 18 bands): from 20 s (596 irreducible k-points) to 24 s (1,188 irreducible k-points) on 4 vCPUs, summing to 66 s.", "BoltzTraP2, band interpolation and search for valleys (36 atoms, 18 bands, 176 irreducible k-points): 2 s on 4 vCPUs (Intel Xeon).", "Together these used 15 vCPU-hours."]}}